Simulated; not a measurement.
{"formula": "Tl3PS4", "space_group": "Pnma", "property": "relaxed structure and ground state", "method": {"name": "r²SCAN-L", "program": "VASP 6.6.1", "in_general": "The crystal is relaxed with density functional theory in VASP, a plane-wave PAW code, using r²SCAN-L, a meta-GGA functional that takes the density's Laplacian in place of the orbitals' kinetic energy, with spin. DFT starts from a learned potential's guess (PET-MAD or PET-OMat) where that lies near the starting structure, and from the starting structure too where the guess goes far. A few collinear magnetic orders are tried wherever a moment survives, and the relaxation keeps the starting symmetry unless such an order lowers it. All this is at 0 K, for perfectly ordered crystals, without zero-point energy, spin–orbit coupling, a Hubbard U or long-range dispersion forces. VASP gives the energies, forces and stresses, and our own optimiser moves the atoms and the cell, with the stress corrected for the finite cutoff. With moments it converges badly in VASP at these settings. In our tests on 16 small magnets a tenth of its runs failed, and only four crystals had a result after four or more hours on 16 CPUs. Four elements that it doesn't take here converged in it to energies that seem too low by over 0.1 eV per atom, and a compound could do the same.", "caveats": ["Spin–orbit coupling, which is left out, may narrow this gap. In our tests on 202 insulators with thallium, pooled over methods from PBE and r²SCAN to hybrids and G₀W₀, it took 0.15 eV off the gap in the median, and up to 1.0.", "In our tests this functional took one or more elements, which it isn't run on, to energies that seem too low by over 0.1 eV per atom. A compound could do the same."]}, "values": {"volume_Å3_per_atom": 27.98, "density_g_per_cm3": 5.73, "formation_energy_eV_per_atom": -0.527, "band_gap_eV": 2.32, "least_direct_gap_eV": 2.32, "magnetic_order": "none"}, "structure": {"cell": {"a": 8.915, "b": 11.002, "c": 9.13}, "sites": [["Tl", "4c", 0.1142, 0.25, 0.1098], ["Tl", "8d", 0.0586, 0.5513, 0.3027], ["P", "4c", 0.224, 0.25, 0.5271], ["S", "4c", 0.013, 0.25, 0.4385], ["S", "4c", 0.2003, 0.25, 0.753], ["S", "8d", 0.1608, 0.5971, 0.9666]], "relaxed_in": "r²SCAN-L", "starting_structure": "a measured one from the Crystallography Open Database", "before_relaxation": {"space_group": "Pnma", "cell": {"a": 8.733, "b": 10.849, "c": 8.959}, "sites": [["Tl", "4c", 0.1219, 0.25, 0.1115], ["Tl", "8d", 0.0551, 0.5488, 0.3029], ["P", "4c", 0.224, 0.25, 0.527], ["S", "4c", 0.011, 0.25, 0.438], ["S", "4c", 0.202, 0.25, 0.755], ["S", "8d", 0.16, 0.5964, 0.965]]}}, "measured": ["Measured at an unlisted temperature: a = 8.733 Å, b = 10.849 Å and c = 8.959 Å (Bulletin de la Societe Chimique de France, page 429, 1981; COD 1530880). The relaxed volume is 5.5% larger. In the measured cell, the relaxed fractional coordinates put every atom within 0.07 Å of its measured place."], "notes_on_the_results": {"notes": ["Relaxed Tl₃PS₄: space group Pnma, 32 atoms in the primitive cell, 27.98 Å³ per atom, 5.73 g/cm³", "Neighbours: Tl1 has 5 S at 3.05 to 3.58 Å and 2 Tl at 3.79 Å [4 more S at 4.06 to 4.18 Å]. Tl2 has 7 S at 3.10 to 3.56 Å and 1 Tl at 3.79 Å [1 more S at 4.16 Å]. P has 4 S (3 at 2.05 and 1 at 2.07 Å). S1 has 1 P at 2.05 Å and 6 Tl at 3.13 to 3.58 Å. S2 has 1 P at 2.07 Å and 5 Tl (2 at 3.10, 2 at 3.22 and 1 at 3.35 Å). S3 has 1 P at 2.05 Å and 4 Tl at 3.05 to 3.54 Å. The shortest Tl–P distance is 3.68 Å.", "Formation energy: −0.527 eV per atom, from hcp Tl (space group P6_3/mmc), black P (space group Cmce; measured enthalpies usually start from red P or else from white P, which lies higher) and orthorhombic S₈ (space group Fddd).", "Magnetism: no moments survive from a start with parallel spins.", "Band gap (r²SCAN-L): 2.32 eV, direct, at Γ. Spin–orbit coupling, which is left out, may narrow this gap. In our tests on 202 insulators with thallium, pooled over methods from PBE and r²SCAN to hybrids and G₀W₀, it took 0.15 eV off the gap in the median, and up to 1.0."]}, "run_times": {"this_calculation": ["The learned potential PET-MAD, first guess at the structure, which DFT may not use (32 atoms): 10 s on 4 vCPUs (Intel Xeon).", "VASP, r²SCAN-L single point (32 atoms, 8 k-points, spin-polarised, light settings): 12 min on 16 vCPUs (AMD EPYC).", "The learned potential PET-OMat, finite-difference Hessian to precondition DFT's relaxation, 2 runs (32 atoms): 10 to 14 s each on 4 vCPUs.", "VASP, r²SCAN-L relaxation (32 atoms, 8 k-points, 4 steps): 23 min on 16 vCPUs (AMD EPYC).", "VASP, r²SCAN-L relaxation (32 atoms, 36 k-points, 3 steps): 43 min on 32 vCPUs (AMD EPYC).", "VASP, r²SCAN-L single point with band energies (32 atoms, 18 k-points, bands at 58 k-points): 30 min on 16 vCPUs (AMD EPYC).", "Together these used 40 vCPU-hours."]}}